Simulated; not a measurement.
{"formula": "TlBiSnS3", "space_group": "P2_1/m", "property": "effective masses", "method": {"name": "r²SCAN+rVV10 without spin–orbit coupling or phonons, as the bare bands' conductivity masses, averaged over each edge's carriers at 300 K", "program": "The DFT code and BoltzTraP2 26.3.1", "known_error": "Without spin–orbit coupling, masses in compounds of Tl, Pb, Bi, Po or At can be far off, and in our tests on two lead chalcogenides were about four times the measured ones or more."}, "notes": ["The layers lie in the ab plane.", "By the lengths of its bonds it only just counts as layered, so the mass within its layers needn't be that of separate sheets.", "A carrier's mass is the harmonic mean over directions.", "The distance to the next band is the least at one k-point, among the states within 0.1 eV of the edge.", "Spin–orbit coupling on its heavy atoms can change the masses markedly.", "Coordinates of k are in the reciprocal axes of the conventional cell.", "The remaining notes are on the crystal's structure and ground state.", "The ground state's two gaps alone don't show whether spin–orbit coupling has inverted the bands.", "Without spin–orbit coupling, the gap in r²SCAN+rVV10 of a compound of Pb, Bi or Po can be far wider than the real one, as it is in PbTe and Bi₂Te₃.", "With spin–orbit coupling a gap in r²SCAN+rVV10 is usually too narrow, unless the bands are inverted, so it needn't be nearer the real one than the gap without."], "structure": {"cell": {"a": 8.095, "b": 4.074, "c": 9.478, "beta": 94.88}, "sites": [["Tl", "2e", 0.0894, 0.25, 0.1841], ["Bi", "2e", 0.4043, 0.25, 0.833], ["Sn", "2e", 0.7434, 0.25, 0.512], ["S", "2e", 0.139, 0.25, 0.6386], ["S", "2e", 0.4768, 0.25, 0.3364], ["S", "2e", 0.7311, 0.25, 0.0029]], "relaxed_in": "r²SCAN+rVV10", "starting_structure": "a calculated one from the Alexandria database"}, "values": {"electron_mass_mₑ": 0.23, "electron_masses_by_direction_mₑ": {"along b": 0.19, "at 9° from [10−1]": 0.21, "at 18° from [101]": 0.32}, "electron_mass_within_layers_mₑ": 0.23, "electron_density_of_states_mass_mₑ": 0.36, "effective_density_of_conduction_states_at_300_K_per_cm3": 5.4e+18, "conduction_bottom_at": "near k = (0.5, 0.42, −0.5)", "distance_to_the_next_conduction_band_eV": 0.31, "hole_mass_mₑ": 0.38, "hole_masses_by_direction_mₑ": {"along b": 0.27, "at 14° from a": 0.31, "at 14° from the normal to the ab plane": 1.2}, "hole_mass_within_layers_mₑ": 0.29, "hole_density_of_states_mass_mₑ": 0.63, "effective_density_of_valence_states_at_300_K_per_cm3": 1.3e+19, "valence_top_at": "near k = (0, 0, 0.39)", "distance_to_the_next_valence_band_eV": 0.22}, "ground_state": {"method": "r²SCAN+rVV10", "program": "dft", "energy_above_hull_meV_per_atom": 14, "magnetic_order": "none"}, "run_times": {"this_property": ["r²SCAN+rVV10 single point with band energies, 6 runs (12 atoms, 36 k-points): from 6 s (bands at 52 k-points) to 31 s (bands at 320 k-points) on 16 vCPUs, summing to 86 s.", "r²SCAN+rVV10 single point with band energies (12 atoms, 36 k-points, bands at 1 k-point): 15 s on 4 vCPUs (Intel Xeon).", "BoltzTraP2, band interpolation and Boltzmann transport (12 atoms, 4 bands, 802 irreducible k-points): 29 s on 4 vCPUs (AMD EPYC).", "Together these used 26 vCPU-minutes."]}}